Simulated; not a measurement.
{"formula": "CaFe4Sb12", "space_group": "Im-3", "property": "sound speeds, the Debye temperature, and rough estimates of the thermal conductivity", "method": {"name": "Christoffel's equation for sound, starting from the crystal as relaxed in RPBE", "program": "dft", "run_in": "RPBE", "by_quantity": ["Debye temperature, longitudinal speed of sound, transverse speed of sound: RPBE, from the elastic constants"], "in_general": "The elastic constants, from strained cells in the ground state's own method, give the speeds and the Debye temperature. Cahill's model gives the conductivity of a glass, and Slack's formula a rough one for the crystal, with no scattering calculated and the anharmonicity guessed from Poisson's ratio. In our test on 51 measured crystals, with r²SCAN's elastic constants, Slack's was typically off by a factor of 2.6, either way. The ground state's own program gives the stresses. Our own scripts fit the elastic constants to them, and apply the published formulas."}, "values": {"longitudinal_sound_speed_of_a_polycrystal_in_km/s": 4.39, "shear_sound_speed_of_a_polycrystal_in_km/s": 2.55, "Debye_mean_of_the_sound_speeds_in_km/s": 2.81, "highest_sound_speed_in_any_direction_in_km/s": 4.79, "lowest_sound_speed_in_any_direction_in_km/s": 2.27, "acoustic_impedance_of_a_polycrystal_in_MRayl": 31.5, "Debye_temperature_from_the_elastic_constants_in_K": 292, "least_lattice_thermal_conductivity_at_300_K_by_Cahill's_model_in_W/(m_K)": 0.61, "lattice_thermal_conductivity_at_300_K_by_Slack's_formula_in_W/(m_K)": null}, "structure": {"cell": {"a": 9.276}, "sites": [["Ca", "2a", 0, 0, 0], ["Fe", "8c", 0.25, 0.25, 0.25], ["Sb", "24g", 0, 0.1613, 0.3345]], "relaxed_in": "RPBE", "starting_structure": "a calculated one from the Materials Project"}, "notes_on_the_results": {"notes": ["Sound, from the elastic constants by the DFT code's RPBE: in a polycrystal 4.39 km/s lengthwise and 2.55 in shear, from a bulk modulus of 76.4 GPa, a shear modulus of 46.7 GPa and a density of 7.18 g/cm³. Its acoustic impedance is 31.5 MRayl.", "The three waves' speeds in km/s are 4.79, 2.27 and 2.27 along a. Over all directions they range from 2.27 to 4.79.", "Debye temperature: 292 K, from a mean speed of 2.81 km/s, which is over the single crystal's directions and weights the slowest waves most.", "Cahill's model gives 0.61 W/(m K) at 300 K for the conductivity that its lattice would have as a glass, which is roughly the least that it could have.", "In RPBE it is a metal, whose electrons carry and scatter heat, so Slack's estimate is left out."]}, "run_times": {"this_calculation": ["RPBE relaxation in a fixed cell for the elastic constants, 3 runs (17 atoms, 9×9×9 k-mesh, spin-polarised): from 1.8 min (3 steps) to 14 min (5 steps) on 16 vCPUs, summing to 28 min."]}}